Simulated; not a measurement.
{"material": "amorphous C₅₈H₄₂ at 2.240 g/cm³", "family": "covalent amorphous films", "design": {"base": "C", "second": "H", "second_percent": 42, "third": null, "third_percent": 0, "fourth": null, "fourth_percent": 0, "packing": 91}, "nominal_atomic_percent": {"C": 58.0, "H": 42.0}, "method": "One cell of this glass, which learned potentials quenched from the melt and DFT then relaxed. One cell's values scatter about the glass's. Springs hindered gas molecules from forming while it was hot, and where there is Si they also hinder any O from bonding to C or H. The density is an input. So fast a quench leaves far more dangling bonds than a real film has, and the composition may really crystallise or unmix. VASP then calculated the cells in r²SCAN+rVV10 at one k-point, without spin. A cell counts as relaxed if no force is over 0.15 eV/Å. A learned potential proposes how the ions follow a strain or a field, and directions in which it slides are pinned. That can leave one cell's modulus a fifth too high. The moduli are Voigt's averages, an upper bound. Neighbours are counted within 0.4 Å of the sum of their covalent radii but not across four-membered rings, and their means are over the atoms other than hydrogen. The mean bond length averages each kind of bond's median, and leaves out bonds to hydrogen. The formation energy is from the elements' crystals and molecules, whose runs had their own cutoff and k-meshes, with no correction. The electrons' responses are plain r²SCAN's. The spectrum is of independent electrons on a finer mesh, with the empty bands raised by HSE06's shift. The index is at 633 nm, from ε∞ in a finite field, with that spectrum's dispersion. A defect's absorption can pull a cell's index below √ε∞.", "check_against_measurements": {"summary": "Against measurements on deposited films, at their measured densities, this method's mean error, and its root-mean-square error in a change, were: Young's modulus 15% high and 31% (9 cases, and 4 with no value); index 31% high and 76% (10 cases, and 7 with no value); dielectric constant κ 4% low and 23% (13 cases, and 1 with no value). Over amorphous materials of all sorts, they were 1% high and 2% for 50 bond lengths, and 1% high and 13% for 53 coordination numbers. The index did no better than predicting no change. No formation energy or thermal conductivity was compared.", "properties": {"Young's modulus": {"bar": "missed, with an error in a change of 31%, against a bar of 22% and 143% for predicting no change", "least_change_taken_as_resolved": "37%"}, "dielectric constant κ": {"bar": "missed, with an error in a change of 23%, against a bar of 15% and 40% for predicting no change", "least_change_taken_as_resolved": "27%"}, "mean bond length": {"bar": "missed, with an error in a change of 2.7% among films, against a bar of 2% and 22% for predicting no change", "least_change_taken_as_resolved": "4%"}, "mean coordination number": {"bar": "missed, with an error in a change of 13% (15% among films), against a bar of 10% and 69% for predicting no change", "least_change_taken_as_resolved": "17%"}}, "failed": {"refractive index": "an error in a change of 76%, against a bar of 3.5% and 18% for predicting no change"}}, "atoms_in_the_cell": {"C": 82, "H": 60}, "density_g_per_cm3": 2.24, "youngs_modulus_gpa": 256.587, "mean_coordination": 3.61, "mean_bond_length_angstrom": 1.488, "formation_energy_ev_per_atom": 0.234, "pressure_gpa": 22.265, "bulk_modulus_gpa": 206.031, "shear_modulus_gpa": 99.265, "failures": [], "structure_from_the_learned_potential": {"cubic_cell_side_angstrom": 9.185, "positions_angstrom": {"C": [[5.824, 0.541, 9.052], [6.138, 5.959, 6.404], [7.666, 3.316, 1.129], [2.23, 0.278, 7.0], [6.986, 1.707, 5.161], [1.903, 9.064, 0.254], [3.568, 1.441, 4.874], [6.633, 6.602, 2.716], [8.818, 4.468, 3.095], [4.5, 0.477, 9.106], [8.689, 6.976, 1.195], [2.979, 6.549, 2.923], [7.52, 8.039, 6.685], [5.721, 4.7, 7.14], [5.406, 4.502, 1.893], [3.874, 6.216, 6.691], [5.237, 7.108, 2.665], [8.716, 3.254, 7.702], [8.303, 3.599, 5.377], [2.534, 7.573, 2.113], [8.917, 2.898, 0.858], [2.538, 8.597, 8.138], [0.01, 3.49, 4.151], [8.871, 8.523, 6.96], [5.046, 8.493, 3.246], [1.307, 6.592, 4.58], [7.564, 4.096, 2.386], [4.323, 6.128, 3.29], [6.688, 5.251, 2.045], [4.578, 3.569, 5.467], [4.18, 2.718, 4.275], [5.846, 2.084, 7.167], [5.168, 8.277, 6.399], [6.55, 7.107, 0.199], [7.678, 0.962, 4.161], [6.879, 3.186, 5.223], [7.436, 7.13, 3.863], [6.491, 2.879, 0.478], [4.103, 2.616, 1.123], [3.666, 4.989, 8.682], [0.17, 2.612, 8.788], [1.376, 3.746, 4.713], [6.479, 1.82, 8.593], [2.03, 5.879, 3.67], [1.301, 1.886, 8.554], [2.254, 4.534, 8.697], [2.386, 0.591, 4.453], [2.86, 8.235, 0.99], [3.434, 3.695, 3.216], [2.153, 1.722, 1.882], [7.242, 6.481, 1.375], [1.934, 7.286, 7.846], [2.178, 7.519, 5.376], [2.187, 1.347, 0.415], [5.864, 3.392, 6.335], [0.459, 7.333, 7.685], [1.566, 4.92, 0.742], [8.61, 0.032, 4.427], [7.535, 6.782, 8.356], [3.808, 8.373, 9.039], [0.491, 1.598, 6.2], [1.789, 8.954, 5.633], [1.473, 1.37, 7.275], [6.525, 8.631, 0.595], [8.833, 2.773, 6.474], [6.426, 8.857, 6.455], [8.689, 8.342, 1.951], [3.584, 3.773, 6.55], [5.001, 6.907, 6.462], [5.349, 3.288, 1.142], [3.155, 2.803, 2.061], [8.568, 8.066, 3.455], [0.243, 0.095, 5.733], [4.43, 4.745, 2.779], [7.814, 0.031, 1.102], [8.777, 6.979, 8.851], [4.199, 4.908, 7.296], [3.653, 1.667, 0.064], [7.35, 6.601, 6.909], [6.497, 1.117, 6.254], [2.4, 4.492, 4.007], [2.499, 6.661, 6.608]], "H": [[1.888, 4.282, 1.552], [6.208, 4.639, 8.111], [6.458, 3.658, 4.352], [7.295, 1.046, 3.156], [4.403, 6.183, 4.382], [4.431, 0.801, 4.955], [0.456, 8.847, 1.911], [1.181, 4.265, 5.651], [0.452, 4.604, 2.422], [7.574, 0.983, 1.558], [0.501, 4.86, 0.609], [2.113, 6.662, 8.7], [5.58, 6.677, 0.026], [1.923, 5.746, 6.488], [3.536, 2.889, 7.159], [9.126, 2.486, 3.736], [0.227, 6.347, 1.676], [1.002, 1.884, 5.313], [2.621, 0.858, 2.337], [6.986, 3.45, 3.031], [1.588, 1.166, 4.013], [4.824, 1.746, 7.253], [3.1, 7.585, 4.819], [3.788, 5.964, 9.14], [4.302, 8.908, 6.416], [1.193, 1.788, 2.357], [3.35, 1.686, 5.9], [0.494, 6.137, 5.129], [4.422, 9.138, 2.635], [8.434, 0.318, 0.256], [8.194, 6.042, 6.529], [8.786, 0.119, 7.718], [4.444, 7.582, 8.707], [1.887, 2.852, 5.001], [0.413, 2.917, 1.669], [5.979, 9.012, 3.396], [2.253, 3.463, 8.585], [3.054, 4.813, 4.82], [4.254, 4.333, 0.093], [2.565, 3.968, 6.314], [6.302, 5.713, 5.353], [0.321, 6.481, 7.024], [5.05, 2.41, 3.695], [4.603, 8.405, 4.228], [8.343, 4.643, 5.685], [4.905, 7.095, 1.631], [8.169, 4.163, 7.911], [3.645, 2.226, 8.329], [7.51, 1.574, 8.39], [0.322, 7.491, 3.665], [8.676, 5.425, 3.555], [4.805, 4.539, 5.031], [2.663, 9.063, 3.693], [1.525, 7.804, 2.383], [5.918, 8.583, 1.473], [7.824, 6.354, 4.507], [6.757, 7.677, 4.498], [1.841, 5.915, 1.033], [1.663, 4.859, 7.85], [0.849, 8.881, 0.303]]}}, "structure_relaxed_by_dft": {"cubic_cell_side_angstrom": 9.185, "positions_angstrom": {"C": [[5.803, 0.524, 9.031], [6.158, 5.954, 6.387], [7.68, 3.323, 1.122], [2.238, 0.294, 6.997], [6.974, 1.725, 5.129], [1.886, 9.049, 0.248], [3.567, 1.443, 4.876], [6.627, 6.581, 2.706], [8.835, 4.468, 3.096], [4.484, 0.477, 9.115], [8.687, 6.966, 1.209], [2.976, 6.568, 2.981], [7.529, 8.053, 6.651], [5.741, 4.702, 7.146], [5.416, 4.46, 1.934], [3.888, 6.223, 6.717], [5.231, 7.092, 2.638], [8.708, 3.257, 7.689], [8.294, 3.616, 5.366], [2.515, 7.572, 2.151], [8.925, 2.933, 0.854], [2.539, 8.595, 8.149], [0.016, 3.494, 4.155], [8.893, 8.507, 6.964], [5.037, 8.488, 3.216], [1.3, 6.612, 4.613], [7.575, 4.078, 2.398], [4.332, 6.121, 3.292], [6.695, 5.223, 2.062], [4.569, 3.58, 5.483], [4.173, 2.725, 4.29], [5.838, 2.081, 7.155], [5.177, 8.267, 6.362], [6.556, 7.064, 0.184], [7.675, 0.978, 4.138], [6.87, 3.207, 5.21], [7.411, 7.128, 3.855], [6.487, 2.867, 0.475], [4.097, 2.585, 1.148], [3.701, 5.008, 8.723], [0.163, 2.603, 8.774], [1.367, 3.766, 4.744], [6.476, 1.801, 8.587], [2.017, 5.88, 3.701], [1.289, 1.89, 8.554], [2.294, 4.535, 8.739], [2.372, 0.61, 4.456], [2.834, 8.225, 1.014], [3.428, 3.692, 3.23], [2.114, 1.721, 1.888], [7.243, 6.457, 1.368], [1.944, 7.281, 7.838], [2.179, 7.541, 5.372], [2.17, 1.343, 0.414], [5.861, 3.397, 6.332], [0.468, 7.297, 7.685], [1.581, 4.961, 0.76], [8.585, 0.025, 4.419], [7.552, 6.71, 8.357], [3.803, 8.367, 9.064], [0.481, 1.6, 6.191], [1.787, 8.971, 5.637], [1.486, 1.39, 7.263], [6.509, 8.592, 0.557], [8.82, 2.78, 6.463], [6.447, 8.861, 6.421], [8.663, 8.334, 1.928], [3.578, 3.788, 6.577], [5.019, 6.901, 6.436], [5.364, 3.24, 1.171], [3.145, 2.786, 2.079], [8.55, 8.066, 3.44], [0.238, 0.098, 5.737], [4.435, 4.73, 2.796], [7.793, 0.01, 1.062], [8.783, 6.941, 8.849], [4.218, 4.911, 7.328], [3.639, 1.667, 0.073], [7.366, 6.609, 6.902], [6.491, 1.122, 6.225], [2.394, 4.494, 4.021], [2.526, 6.657, 6.602]], "H": [[1.898, 4.364, 1.602], [6.25, 4.639, 8.109], [6.438, 3.697, 4.351], [7.295, 1.052, 3.127], [4.469, 6.205, 4.371], [4.424, 0.783, 4.922], [0.443, 8.826, 1.886], [1.159, 4.327, 5.654], [0.469, 4.596, 2.419], [7.556, 0.971, 1.504], [0.518, 4.883, 0.609], [2.149, 6.648, 8.679], [5.591, 6.61, 0.009], [1.952, 5.739, 6.464], [3.49, 2.896, 7.17], [9.141, 2.484, 3.744], [0.234, 6.352, 1.7], [0.981, 1.879, 5.298], [2.545, 0.837, 2.347], [7.018, 3.406, 3.037], [1.582, 1.197, 4.007], [4.809, 1.763, 7.252], [3.109, 7.616, 4.827], [3.802, 6.0, 9.153], [4.306, 8.898, 6.445], [1.143, 1.822, 2.347], [3.366, 1.675, 5.912], [0.464, 6.192, 5.16], [4.387, 9.113, 2.605], [8.419, 0.277, 0.21], [8.216, 6.071, 6.492], [8.825, 0.069, 7.756], [4.459, 7.582, 8.754], [1.885, 2.893, 5.08], [0.451, 3.027, 1.632], [5.972, 9.021, 3.342], [2.32, 3.468, 8.678], [3.056, 4.791, 4.839], [4.285, 4.375, 0.161], [2.568, 4.023, 6.34], [6.328, 5.688, 5.34], [0.33, 6.433, 7.039], [5.057, 2.431, 3.717], [4.605, 8.404, 4.208], [8.35, 4.662, 5.673], [4.905, 7.08, 1.606], [8.194, 4.188, 7.902], [3.657, 2.237, 8.342], [7.508, 1.552, 8.391], [0.281, 7.481, 3.615], [8.707, 5.435, 3.545], [4.783, 4.555, 5.049], [2.643, 9.073, 3.698], [1.489, 7.76, 2.404], [5.915, 8.543, 1.445], [7.811, 6.364, 4.509], [6.715, 7.674, 4.472], [1.831, 5.979, 1.001], [1.713, 4.832, 7.871], [0.827, 8.869, 0.279]]}}, "run_times": ["melt and quenches on learned NEPs in LAMMPS, and an anneal on PET-MAD-S 1.6, 6 runs (142 to 143 atoms): 9,746 to 14,778 s each on 4 vCPUs (AMD EPYC).", "r²SCAN+rVV10 relaxation in VASP, 6 runs (142 to 143 atoms): 367 to 1,690 s each on 16 vCPUs (AMD EPYC).", "r²SCAN response to a field in VASP, with no result, 2 runs: 57 to 92 s each on 16 vCPUs (AMD EPYC).", "r²SCAN+rVV10 elastic constants in VASP, 6 runs (142 to 143 atoms): 639 to 1,437 s each on 16 vCPUs (AMD EPYC).", "HSE06 levels in VASP, 4 runs (143 atoms): 78 to 194 s each on 16 vCPUs (AMD EPYC, Intel Xeon).", "r²SCAN optical spectrum in VASP, 4 runs (143 atoms): 308 to 580 s each on 16 vCPUs (AMD EPYC).", "r²SCAN response to a field in VASP, 2 runs (143 atoms): 927 to 1,244 s each on 16 vCPUs (AMD EPYC).", "r²SCAN+rVV10 force constants in VASP, 2 runs (143 atoms): 643 to 673 s each on 16 vCPUs (AMD EPYC)."]}